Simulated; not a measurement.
{"property": "binding of a point defect to a dislocation", "host": "ZnS", "host_structure": "zinc-blende", "dislocation": "30° Shockley partial", "burgers_vector": "1/6⟨112⟩, 2.20 Å long", "line": "⟨110⟩", "glide_plane": "{111}", "core": "Zn core", "form": "glide set, unreconstructed", "defect": "Cu in place of Zn", "series": ["Substitutes for Zn, and its vacancy, at the 30° Shockley partial (Zn core) in ZnS, by defect", "Cu in place of Zn at the dislocations of ZnS, by dislocation"], "definition": "The defect's energy in the perfect crystal less that at its best place found at the core, each over the same cell without it, so that a positive value means attraction. The defect is defined by the atoms added and removed, and may take any shape. The main value has the Fermi level at the middle of each method's own gap, and on each side the charge that HSE06 makes stable there, among those found. The cores' own bands keep their filling.", "cell": "A periodic cell of 576 atoms, 15.2 Å long along the line, has two straight dislocations of opposite sign, joined by a ribbon of intrinsic stacking fault. Each lies 18 Å from the nearest other, and the cell was strained to cancel its mean stress, except along the line. The two cores are chemically unlike, and can carry opposite charges, which shifts each one's electrostatic potential. One dislocation takes the defect.", "method": "Plane-wave PAW DFT in our DFT code, at 0 K, with no vibrations or spin–orbit coupling. Every run has a cutoff of 330 eV (the middle of its fade, and below the program's default for many elements) and Gaussian smearing of 0.01 eV. r²SCAN relaxed the structures, at its own lattice. The values in HSE06 and a dielectric-dependent r²SCAN hybrid (18.4% exact exchange, which is 1/ε∞ in r²SCAN) are single points on those. Each supercell's energy follows our DFT code's search for lower electronic states, magnetic ones included. The reference is a perfect supercell of 576 atoms with the same length along the line. Forces are under 0.02 eV/Å, at the k-point (¼, ¼, ¼). Charged cells have Kumagai and Oba's correction, with r²SCAN's static permittivity (a mean of 8.5), and the two cells are aligned by the potential at the atoms farthest from the cores. A charge counts only where our own test finds its carriers bound to the defect, and not spread through the cell or along a core. A carrier that only a hybrid's own relaxation would trap is missed.", "search": "At the core the learned potential PET-MAD made 56 relaxations, from unlike sites and from random leaps. At each charge of the main search another learned potential relaxed 33 starts. DFT relaxed 10 structures: the lowest of those and some sites picked for their strain or bonding, and at other charges its own lowest. The perfect crystal was searched likewise, with 8 in DFT.", "known_errors": "This kind of calculation missed its small check against measurements. In Si, r²SCAN binds neutral O 44% and neutral B 90% more strongly than measured, and neutral Au 53% more weakly, though measurements average over sites. A weaker check of sites, mostly against images of nitride alloys, passed with 9 of 10: in eight cases in GaN, AlN and diamond (four from one experiment) r²SCAN puts the solute on the observed side of the core, as its size alone would, and in GaN it picks the dislocation that gathers more Al, but not the one that gathers more Mg. Binding energies in other hosts, and the charge levels, are unchecked. In 15 repeats, a cell with 1.8 times the atoms changed r²SCAN's binding by 0.025 eV (3%) on average, and by up to 0.08 eV (20%) for a charged dopant in GaAs. In 5, a longer line changed it by 0.016 eV (1%) on average. In 29 random cases, two searches from different seeds, one twice as wide and neither with exchanges of atoms, gave main values within 0.05 eV in 25. For a vacancy and an interstitial in SiC they differed by 0.6 and 0.7 eV (19 and 66%). In 6 cases the energy at some charge differed by over 0.1 eV, so the other charges and the levels are less sure. On 67 bindings in 14 semiconductors, r²SCAN in VASP differed by 0.024 eV (2%) on average, and at most by 0.18 eV (43%), for Cu in InP. That leaves out five in which VASP ended in another spin state, and those in which it gave no value. In 58 tests of r²SCAN, PBEsol and RPBE on small cells, these settings gave forces within 0.5% of those at 600 eV with the default cores.", "doubts": ["A charged defect's binding here includes the electrostatic potential of a charged line, which depends on the distance to the other core, and in a real crystal on its screening."], "charge": {"at_the_core": -1, "in_the_perfect_crystal": -1}, "binding_energy_eV": {"r²SCAN": 1.07, "HSE06": 1.13, "dielectric-dependent r²SCAN hybrid": 1.15}, "agreement": "All find attraction. They span 0.08 eV, or 7% of their mean size.", "by_charge": {"+3": {"r²SCAN at the core": "not calculated", "r²SCAN in the perfect crystal": "leaves holes in a band"}, "+2": {"r²SCAN at the core": "not calculated", "r²SCAN in the perfect crystal": "leaves holes in a band"}, "+1": {"r²SCAN at the core": "changes the other dislocation's bonds, probably by passing carriers to it", "r²SCAN in the perfect crystal": "4 S at 2.28–2.30 Å, 2.0 μB"}, "0": {"r²SCAN at the core": "leaves holes in a band", "r²SCAN in the perfect crystal": "4 S at 2.30 Å, 1.0 μB"}, "−1": {"r²SCAN at the core": "3 S at 2.21 Å, 0.0 μB", "r²SCAN in the perfect crystal": "4 S at 2.30 Å, 0.0 μB", "binding_eV": {"r²SCAN": 1.07, "HSE06": 1.13}}}, "charge_levels": {"about": "Transitions between the charges that count, in eV above the perfect crystal's valence edge, so with no shallow, hydrogen-like ones. HSE06 has only the charges that r²SCAN makes stable, or nearly so, in or near its gap, at the core or in the crystal. The core's are given only within the window in which the clean core stays neutral, as judged by the clean array's bands and by opening or forming a bond to trap two carriers, with like trials of one.", "r²SCAN": {"crystal's_gap": 2.71, "in_the_perfect_crystal": {"0/−1": 0.71}, "window": [0.99, 1.88], "at_the_core": "none found", "binding_eV_with_the_Fermi_level_at_the_window's_ends": [1.07, 1.07]}, "HSE06": {"crystal's_gap": 3.38, "in_the_perfect_crystal": {"0/−1": 1.05}, "window": [1.05, 2.42], "at_the_core": "none found", "binding_eV_with_the_Fermi_level_at_the_window's_ends": [1.13, 1.13]}}, "by_place": {"about": "r²SCAN's binding at each unlike place that it relaxed, with the charge −1 there and in the perfect crystal.", "columns": ["x from the core's middle (Å)", "y", "the clean site's volume (% over the crystal's)", "nearest atoms", "binding (eV)"], "rows": [[0.1, 0.1, 14.1, "3 S at 2.21 Å", 1.07], [3.0, -0.1, -0.9, "4 S at 2.31–2.34 Å", 0.62], [-2.9, -0.1, -0.9, "4 S at 2.30–2.34 Å", 0.62], [2.3, 3.1, -2.2, "4 S at 2.26–2.31 Å", 0.4], [-9.3, -9.4, 0.0, "4 S at 2.30 Å", 0.01, "between the dislocations"]]}, "structures_in_r²SCAN": {"about": "Of the main states. Atoms are given in Å from the guest, with z along the line, and at the core y normal to {111}. The crystal's nearest neighbours are 2.33 Å apart. A Löwdin charge depends on its basis, and suits only a comparison of the two places.", "clean_core": {"period_ang": 3.81, "in_7.62_ang_of_line": {"rings_of_3_4_5_or_7_atoms": {}, "atoms_without_their_four_usual_neighbours": {"Zn bonded to 3 S": 2}}, "shortest_and_longest_bonds_ang": {"Zn–S": [2.24, 2.41]}, "least_and_greatest_bond_angle_deg": [95, 126]}, "at_the_core": {"ang_from_the_core's_middle": 0.2, "side": "level with its middle", "clean_site's_Voronoi_volume_percent_over_the_crystal's": 14.1, "clean_site's_neighbours": {"S": 3}, "electron's_potential_energy_at_the_clean_site_over_the_far_atoms'_eV": -1.12, "nearest_atoms": "3 S at 2.21 Å", "ang_off_its_site": 0.01, "host_atoms_that_moved_over_0.3_bonds": 0, "Lowdin_charge_e": 0.61, "moment_added_to_the_cell_muB": 0.0, "charge_correction_eV": 0.09, "atoms": ["Cu 0.00 0.00 0.00", "S 1.88 -1.03 -0.54", "S -1.89 -1.00 0.54", "S -0.01 2.21 0.03", "Zn 3.02 -0.22 1.35", "Zn -3.04 -0.21 -1.35", "Zn 2.15 2.96 -0.20", "Zn -1.12 3.00 -1.81", "Zn -0.03 -0.01 3.70", "Zn 0.01 -0.01 -3.71", "Zn -1.12 3.00 1.89", "Zn -1.70 -3.32 0.76", "Zn 1.73 -3.35 -0.78", "Zn 3.08 -0.22 -2.34", "Zn -3.10 -0.21 2.33", "S 1.92 -1.03 3.30", "S -1.95 -1.02 -3.30", "S 3.22 2.09 1.67"]}, "in_the_perfect_crystal": {"nearest_atoms": "4 S at 2.30 Å", "ang_off_its_site": 0.0, "host_atoms_that_moved_over_0.3_bonds": 0, "Lowdin_charge_e": 0.68, "moment_added_to_the_cell_muB": 0.0, "charge_correction_eV": 0.09, "atoms": ["Cu 0.00 0.00 0.00", "S 0.00 2.30 0.00", "S 1.08 -0.77 -1.88", "S 1.08 -0.77 1.88", "S -2.17 -0.77 0.00", "Zn 2.15 3.09 0.00", "Zn -1.07 3.09 -1.86", "Zn -1.07 3.09 1.87", "Zn -3.27 -0.02 1.86", "Zn -3.27 -0.02 -1.86", "Zn -2.20 -3.06 0.00", "Zn 3.25 -0.02 -1.90", "Zn 3.25 -0.02 1.90", "Zn 0.03 -0.02 3.77", "Zn 0.03 -0.02 -3.77", "Zn 1.10 -3.06 1.90", "Zn 1.10 -3.06 -1.90"]}}, "run_times": ["r²SCAN relaxation of the host alone in the dipole's cell, with a search for lower electronic states, in our DFT code (576 atoms): 43 s on one H100.", "a search of a defect's sites and shapes, with the learned potential PET-MAD, 2 runs (576 atoms): 264 to 321 s each on 16 vCPUs (AMD EPYC).", "r²SCAN relaxation of the defect in the dipole's cell, with a search for lower electronic states, in our DFT code, 10 runs (576 atoms): 50 to 499 s each on one H100.", "relaxations with a learned potential, and not DFT, 8 runs (576 atoms): 3 to 7 s each on one shared H100.", "HSE06 single point of the defect in the dipole's cell, with a search for lower electronic states, in our DFT code (576 atoms): 114 s on one H100.", "HSE06 single point of the host alone in the dipole's cell, with a search for lower electronic states, in our DFT code (576 atoms): 93 s on one H100.", "r²SCAN relaxation of carriers that the clean core traps, in the dipole's cell, with a search for lower electronic states, in our DFT code, 6 runs (576 atoms): 62 to 359 s each on one H100.", "HSE06 single point of carriers that the clean core traps, in the dipole's cell, with a search for lower electronic states, in our DFT code, 3 runs (576 atoms): 88 to 90 s each on one H100.", "r²SCAN relaxation of the host after the guest has left, in the dipole's cell, with a search for lower electronic states, in our DFT code, 2 runs (576 atoms): 47 to 63 s each on one H100.", "dielectric-dependent r²SCAN hybrid single point of the defect in the dipole's cell, with a search for lower electronic states, in our DFT code (576 atoms): 144 s on one H100.", "dielectric-dependent r²SCAN hybrid single point of the host alone in the dipole's cell, with a search for lower electronic states, in our DFT code (576 atoms): 127 s on one H100.", "r²SCAN relaxation of the host alone in the perfect supercell, with a search for lower electronic states, in our DFT code (576 atoms): 36 s on one H100.", "r²SCAN relaxation of the defect in the perfect supercell, with a search for lower electronic states, in our DFT code, 8 runs (576 atoms): 51 to 269 s each on one H100.", "HSE06 single point of the defect in the perfect supercell, with a search for lower electronic states, in our DFT code, 3 runs (576 atoms): 106 to 427 s each on one H100.", "HSE06 single point of the host alone in the perfect supercell, with a search for lower electronic states, in our DFT code (576 atoms): 92 s on one H100.", "dielectric-dependent r²SCAN hybrid single point of the defect in the perfect supercell, with a search for lower electronic states, in our DFT code (576 atoms): 145 s on one H100.", "dielectric-dependent r²SCAN hybrid single point of the host alone in the perfect supercell, with a search for lower electronic states, in our DFT code (576 atoms): 130 s on one H100."]}